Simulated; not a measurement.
{"formula": "Sc6Ni7Al16", "space_group": "Fm-3m", "property": "orbital make-up of the electronic states", "method": {"name": "r²SCAN, with Löwdin's projections of the states", "program": "our DFT code", "known_error": "In our tests on 61 crystals, our DFT code and VASP agreed within 0.05 eV on a centre and 1 point on a share nine times in ten, but another choice of orbitals often changes a share by 10 to 60% of itself, and typically moves a centre by 0.1 eV, or by 0.3 for an early metal's d and 0.7 for a metal's p."}, "notes": ["Our DFT code projects the states on free atoms' orbitals, made orthogonal by Löwdin's method, and our own script averages over energy, so counts and shares are approximate.", "A shell's centre is the mean energy of the middle 80% of its filled states, over all its element's atoms, and its marks are the means around their 10% and 90% points. Its count includes its share of the bonds, so a formally empty shell has one too.", "Energies are from the Fermi level, and states are counted down to −12 eV, or −17 for Sc 3d and Al 3p. A shell may have gaps between its marks, so its centre is a mean and needn't be a level. Weight in a distant band can pull a mark far out, and the centre too.", "Densities of states are of both spins, and are converged to about 5%, except beside narrow peaks and in dips. Those at the Fermi level are averaged over about 0.1 eV, so beside a steep edge they take in its tail.", "The rest of the states lies in shells that aren't named, such as most elements' outer s, or in no orbital, as between the atoms. Most metals' empty p shells aren't projected on, so their neighbours' counts and shares take in part of that weight.", "The d shell of Sc is wide enough to take in part of the neighbours' states, so its weight in the filled states and at the Fermi level can be too high."], "caution": "The crystal's structure or ground state is in some doubt; see the notes after the results.", "values": {"filled_shells": {"Sc 3d": {"electrons_per_atom": 2.0, "centre_eV": -1.64, "lower_mark_eV": -4.9, "upper_mark_eV": -0.2}, "Ni 3d": {"electrons_per_atom": 8.9, "centre_eV": -2.41, "lower_mark_eV": -3.7, "upper_mark_eV": -1.3}, "Al 3p": {"electrons_per_atom": 2.4, "centre_eV": -3.78, "lower_mark_eV": -7.9, "upper_mark_eV": -0.9}}, "states_at_the_fermi_level_per_eV_per_atom": 0.54, "mean_states_per_eV_per_atom_in_ranges_from_the_fermi_level": {"−1.5 to 0 eV": 0.54, "−0.3 to 0 eV": 0.56, "0 to 0.3 eV": 0.5, "0 to 1.5 eV": 0.44}, "shares_at_the_fermi_level_percent": {"Sc 3d": 45, "Al 3p": 26, "Ni 3d": 18, "the rest": 11}, "states_at_the_fermi_level_per_eV_per_atom_of_its_element": {"Sc 3d": 1.18, "Ni 3d": 0.41, "Al 3p": 0.26}}, "structure": {"cell": {"a": 12.036}, "sites": [["Sc", "24e", 0.3034, 0, 0], ["Ni", "4a", 0, 0, 0], ["Ni", "24d", 0, 0.25, 0.25], ["Al", "32f", 0.1191, 0.1191, 0.1191], ["Al", "32f", 0.3328, 0.3328, 0.3328]], "relaxed_in": "r²SCAN", "starting_structure": "a calculated one from the Materials Project"}, "ground_state": {"method": "r²SCAN", "program": "our DFT code", "energy_above_hull_meV_per_atom": 12, "magnetic_order": "ferromagnetic", "kind_of_order_is_decided_in_this_method": false}, "notes_on_the_results": {"notes": ["Within 1.5 eV of the Fermi level the density of states, per eV and atom and averaged over about 0.1 eV, is highest (0.69) at −1.05 eV. Within 1.5 eV of the Fermi level it is lowest (0.29) at +1.05 eV.", "The remaining notes are on the crystal's structure and ground state.", "The magnetic order is undecided, since the lowest states are too close to rank with confidence. DFT often gives a metal weak moments that the real one lacks, so this one's may not be real."]}, "run_times": {"this_property": ["Our DFT code, r²SCAN single point with density of states (29 atoms, 5×5×5 k-mesh, 10×10×10 k-mesh for the density of states, spin-polarised): 66 s on 16 vCPUs (AMD EPYC)."]}}